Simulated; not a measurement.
{"molecule": "WCl5(OH)", "what": "How pentachloro(hydroxo)tungsten ionises, takes up an electron and breaks into ions, in the gas", "formula": "HCl5OW", "ligands": {"OH": "hydroxo"}, "about": "Each species is calculated as one molecule in vacuum, in its lowest form found. Molecules are chosen to fill series, and some have never been made.", "series": ["The ions of WCl5X, in the gas", "The ions of WClₙ(OH), in the gas", "Ions by the loss of Cl from WCl5X, in the gas", "Ions by the loss of Cl from WClₙ(OH), in the gas", "Ions by the loss of X from WCl5X, in the gas", "Ions by the loss of OH from WClₙ(OH), in the gas"], "method": {"program": "PySCF 2.15.1, with density fitting. Our own code converges most of its orbitals, by direct minimisation, moves the atoms, and does some of its sums in a faster order.", "structures": "Relaxed in ωB97X-D3(BJ) and def2-TZVP (def2-SVP on C and H past 12 atoms), with core potentials beyond Kr, and with diffuse s and p functions for an anion. Differences of its forces gave the harmonic vibrations. Hirshfeld's charges and spins rest on spherical, spin-restricted Hartree–Fock atoms in their ground configurations, with fractional fillings.", "search": "A neutral's shapes, conformers and spins were searched with the learned potential OrbMol-v2, and then with DFT. Each ion was relaxed in its likely spins, first in def2-SVP, from the neutral's structure, from forms that the potential proposed and, with up to 8 atoms, from stretched and bent ones. It's the lowest form that any start reached, even if its bonds changed. Other isomers weren't searched for, and may lie lower.", "energies": "Differences of single points on those structures, with all electrons and scalar relativity (X2C), in x2c-TZVPPall with diffuse s, p and d functions (on H, x2c-TZVPall with a diffuse s). Each electronic state is the lowest found in ωB97X-D3(BJ), and the other methods start from it. Open shells are unrestricted, and so is a singlet where that was found to lower it. The main method is ωB97M-V, whose VV10 term is added after convergence, and B2GP-PLYP is a double hybrid. Each species has the spin that is lowest in ωB97M-V, unless all three other functionals put another lower. PBE0, and r²SCAN more so, tend to spread a hole or an extra electron too widely, which makes such ions too stable. An anion counts only if it holds its electron, in ωB97M-V and at its own structure, since the energy of one that doesn't depends on the basis.", "CCSD(T)": "On BHandHLYP's determinant of the same state, in x2c-QZVPPall with diffuse s to f functions (on H, x2c-TZVPPall with diffuse s and p). The empty orbitals are cut to the natural ones with fillings over about 10⁻⁴, and MP2 adds the rest. The valence is correlated, with the outer core of groups 1 to 12 and the filled d shell of groups 13 and 14. It isn't extrapolated to a complete basis.", "shared_terms": "Every method's value includes the same spin–orbit shift, from two-component X2C with Boettger's screening, in a split-valence basis, with 30% exact and 70% non-collinear Slater exchange, whose spin part is scaled where a transition metal's spin would otherwise change. In tests that scaling itself lowered a state by up to 0.14 eV (2% of an ionisation energy), and which states had it isn't recorded. The shift can also miss much of a degenerate level's lowering, which matters most in small radicals of heavy metals. Adiabatic values and thresholds are for 0 K, with the same unscaled zero-point energies. Vertical ones have none. An affinity is positive where the anion lies below the neutral.", "neutrals_whose_search_was_refined_in_PBE0-D3(BJ)_in_dft": ["WCl5(OH)", "WCl4(OH)", "WCl5", "OH"]}, "checks_against_measurements": ["On 24 measured vertical ionisation energies of transition metals' compounds (d⁰ and d¹⁰ halides and oxides, metallocenes and two carbonyls), ωB97M-V is off by a mean of 0.22 eV (2.3%), which passes the limit of 5% that was set beforehand, as do its trends. It had no case like this one, so this counts as unchecked.", "On 23 measured adiabatic ionisation energies of transition metals' compounds (small oxides, carbonyls, Cp compounds and three monofluorides), ωB97M-V is off by a mean of 0.22 eV (2.9%), which passes the limit of 5% that was set beforehand, as do its trends. It had no case like this one, so this counts as unchecked.", "On 36 measured adiabatic electron affinities of transition metals' compounds (mostly oxides and carbonyls, with only two halides), ωB97M-V is off by a mean of 0.20 eV (9.8%), which passes the limit of 12% that was set beforehand, as do its trends. It had no case like this one, so this counts as unchecked.", "On 14 measured vertical detachment energies (two thirds of them of metal halides' closed-shell anions), ωB97M-V is off by a mean of 0.13 eV (2.7%), but that is too few to judge. It gave no value for 1 more. Its mean signed error is -2.0%, and its largest is 0.22 eV. Its differences between related molecules are 17% off, and 5 of the 5 that are clearly not zero have the right sign. The other methods' mean errors are PBE0-D3(BJ) 11.1% on 14, r²SCAN-D4 15.0% on 14, B2GP-PLYP-D3(BJ) 5.4% on 14, CCSD(T) 1.2% on 14.", "On 16 measured thresholds of dissociative ionisation (of halomethanes, three hydrides and three carbonyls), ωB97M-V is off by a mean of 0.25 eV (2.1%), which passes the limit of 3% that was set beforehand, as do its trends. It had no case like this one, so this counts as unchecked.", "Vertical affinities and the other thresholds have no check of their own."], "check_of_the_search": "120 of these molecules, of up to 25 atoms, were drawn at random and calculated again from other starts, with twice the search. Of 63 main-group ones, 59 kept their ionisation energies and adiabatic affinity within 0.05 eV (about 0.5% of an ionisation energy), and in 1 a value changed by over 0.2 eV or only one search found the ion. Of 57 with a transition metal, 54 kept their ionisation energies and adiabatic affinity within 0.05 eV (about 0.5% of an ionisation energy), and in none a value changed by over 0.2 eV or only one search found the ion.", "check_in_a_second_code": "Psi4 1.11 repeated ωB97M-V's single points for 56 small molecules drawn at random, from its own first guess and with no search for the electronic state. Of 99 adiabatic ionisation energies and affinities, 88 agree within 0.02 eV (about 0.2% of an ionisation energy, or 1% of an affinity), and 9 differ by over 0.1 eV. In 8 of those Psi4's total energies are the higher, as they would be if it stopped in a higher state. The median difference is 0.3 meV. ", "doubts": ["Some of these results are doubtful; see the notes after them."], "ionisation": {"vertical_ionisation_energy": {"eV": {"ωB97M-V": 11.04, "PBE0-D3(BJ)": 10.73, "r²SCAN-D4": 10.31, "B2GP-PLYP-D3(BJ)": 10.91, "CCSD(T)": 10.96}, "agreement": "They agree on its sign, and span 0.73 eV (7% of ωB97M-V's).", "of_which_eV": {"spin–orbit": -0.01}}, "adiabatic_ionisation_energy": {"eV": {"ωB97M-V": 9.9, "PBE0-D3(BJ)": 9.79, "r²SCAN-D4": 9.8, "B2GP-PLYP-D3(BJ)": 9.86, "CCSD(T)": 9.94}, "agreement": "They agree on its sign, and span 0.15 eV (2% of ωB97M-V's).", "of_which_eV": {"zero-point": 0.01, "spin–orbit": -0.02}}, "the_ion's_relaxation_from_the_neutral's_structure_in_ωB97M-V_eV": -1.14, "the_orbital_that_is_emptied_in_ωB97M-V": {"percent_on": {"Cl 3p": 98}, "rms_radius_Å": 2.0, "without_that_electron_it_is_a": "doublet"}}, "attachment": {"vertical_electron_affinity": {"eV": {"ωB97M-V": 3.92, "PBE0-D3(BJ)": 3.58, "r²SCAN-D4": 3.3, "B2GP-PLYP-D3(BJ)": 3.48, "CCSD(T)": 3.7}, "agreement": "They agree on its sign, and span 0.62 eV (16% of ωB97M-V's).", "of_which_eV": {"spin–orbit": 0.07}}, "adiabatic_electron_affinity": {"eV": {"ωB97M-V": 4.19, "PBE0-D3(BJ)": 3.82, "r²SCAN-D4": 3.59, "B2GP-PLYP-D3(BJ)": 3.75, "CCSD(T)": 4.0}, "agreement": "They agree on its sign, and span 0.60 eV (14% of ωB97M-V's).", "of_which_eV": {"zero-point": 0.02, "spin–orbit": 0.06}}, "anion's_vertical_detachment_energy": {"eV": {"ωB97M-V": 4.4, "PBE0-D3(BJ)": 4.02, "r²SCAN-D4": 3.71, "B2GP-PLYP-D3(BJ)": 3.88, "CCSD(T)": 4.11}, "agreement": "They agree on its sign, and span 0.69 eV (16% of ωB97M-V's).", "of_which_eV": {"spin–orbit": 0.07}}, "the_ion's_relaxation_from_the_neutral's_structure_in_ωB97M-V_eV": -0.26, "the_extra_electron's_orbital_in_the_relaxed_anion_in_ωB97M-V": {"percent_on": {"W 5d": 63, "Cl 3p": 34}, "rms_radius_Å": 1.8, "without_that_electron_it_is_a": "singlet"}}, "breaking": {"a_threshold_is": "The least energy that an electron has to bring, for two parts at rest in their lowest forms. An ion can appear later than that, since no barrier or rate of breaking is calculated, and attachment happens only at the molecule's resonances, which aren't calculated either. A negative threshold means that the step gives out energy. To break a bond into neutrals or an ion pair, an electron usually has to excite the molecule first, which can take several eV more than the energy given. Only the breaks that are listed were calculated, and another, such as one within a ligand or the loss of H2 or HX, may need less.", "breaks": [{"parts": [{"species": "WCl4(OH)", "name": "tetrachloro(hydroxo)tungsten", "spins": {"WCl4(OH)": "doublet", "WCl4(OH)⁺": "singlet", "WCl4(OH)⁻": "triplet"}, "in_ωB97M-V_eV": {"adiabatic ionisation energy": 8.55, "adiabatic electron affinity": 3.28}}, {"species": "Cl", "name": "chlorine atom", "spins": {"Cl": "doublet", "Cl⁺": "triplet", "Cl⁻": "singlet"}, "in_ωB97M-V_eV": {"adiabatic ionisation energy": 12.99, "adiabatic electron affinity": 3.59}}], "thresholds": [{"bond dissociation energy at 0 K": "WCl5(OH) → WCl4(OH) + Cl", "eV": {"ωB97M-V": 1.89, "PBE0-D3(BJ)": 2.16, "r²SCAN-D4": 2.44, "B2GP-PLYP-D3(BJ)": 2.29, "CCSD(T)": 2.07}, "agreement": "They agree on its sign, and span 0.55 eV (29% of ωB97M-V's).", "of_which_eV": {"zero-point": -0.04, "spin–orbit": -0.15}}, {"dissociative ionisation": "e⁻ + WCl5(OH) → WCl4(OH)⁺ + Cl + 2 e⁻", "eV": {"ωB97M-V": 10.44, "PBE0-D3(BJ)": 10.47, "r²SCAN-D4": 10.55, "B2GP-PLYP-D3(BJ)": 10.45, "CCSD(T)": 10.44}, "agreement": "They agree on its sign, and span 0.11 eV (1% of ωB97M-V's).", "of_which_eV": {"zero-point": -0.04, "spin–orbit": -0.07}, "dissociation_energy_of_WCl5(OH)⁺_into_these_in_ωB97M-V_eV": 0.54}, {"dissociative ionisation": "e⁻ + WCl5(OH) → WCl4(OH) + Cl⁺ + 2 e⁻", "eV": {"ωB97M-V": 14.87, "PBE0-D3(BJ)": 15.13, "r²SCAN-D4": 15.46, "B2GP-PLYP-D3(BJ)": 15.18, "CCSD(T)": 14.97}, "agreement": "They agree on its sign, and span 0.59 eV (4% of ωB97M-V's).", "of_which_eV": {"zero-point": -0.04, "spin–orbit": -0.12}, "dissociation_energy_of_WCl5(OH)⁺_into_these_in_ωB97M-V_eV": 4.97}, {"dissociative attachment": "e⁻ + WCl5(OH) → WCl4(OH)⁻ + Cl", "eV": {"ωB97M-V": -1.39, "PBE0-D3(BJ)": -0.88, "r²SCAN-D4": -0.44, "B2GP-PLYP-D3(BJ)": -0.74, "CCSD(T)": -1.14}, "agreement": "They agree on its sign, and span 0.95 eV (68% of ωB97M-V's).", "of_which_eV": {"zero-point": -0.04, "spin–orbit": -0.08}, "dissociation_energy_of_WCl5(OH)⁻_into_these_in_ωB97M-V_eV": 2.8}, {"dissociative attachment": "e⁻ + WCl5(OH) → WCl4(OH) + Cl⁻", "eV": {"ωB97M-V": -1.7, "PBE0-D3(BJ)": -1.36, "r²SCAN-D4": -1.13, "B2GP-PLYP-D3(BJ)": -1.22, "CCSD(T)": -1.45}, "agreement": "They agree on its sign, and span 0.57 eV (34% of ωB97M-V's).", "of_which_eV": {"zero-point": -0.04, "spin–orbit": -0.11}, "dissociation_energy_of_WCl5(OH)⁻_into_these_in_ωB97M-V_eV": 2.49}, {"ion pair": "e⁻ + WCl5(OH) → WCl4(OH)⁺ + Cl⁻ + e⁻", "eV": {"ωB97M-V": 6.85, "PBE0-D3(BJ)": 6.95, "r²SCAN-D4": 6.98, "B2GP-PLYP-D3(BJ)": 6.94, "CCSD(T)": 6.91}, "agreement": "They agree on its sign, and span 0.13 eV (2% of ωB97M-V's).", "of_which_eV": {"zero-point": -0.04, "spin–orbit": -0.03}}]}, {"parts": [{"species": "WCl5", "name": "tungsten pentachloride", "spins": {"WCl5": "doublet", "WCl5⁺": "singlet", "WCl5⁻": "triplet"}, "in_ωB97M-V_eV": {"adiabatic ionisation energy": 8.82, "adiabatic electron affinity": 3.58}}, {"species": "OH", "name": "hydroxyl radical", "spins": {"OH": "doublet", "OH⁺": "triplet", "OH⁻": "singlet"}, "in_ωB97M-V_eV": {"adiabatic ionisation energy": 12.98, "adiabatic electron affinity": 1.7}}], "thresholds": [{"bond dissociation energy at 0 K": "WCl5(OH) → WCl5 + OH", "eV": {"ωB97M-V": 2.69, "PBE0-D3(BJ)": 2.83, "r²SCAN-D4": 3.11, "B2GP-PLYP-D3(BJ)": 3.02, "CCSD(T)": 2.88}, "agreement": "They agree on its sign, and span 0.42 eV (16% of ωB97M-V's).", "of_which_eV": {"zero-point": -0.14, "spin–orbit": -0.11}}, {"dissociative ionisation": "e⁻ + WCl5(OH) → WCl5⁺ + OH + 2 e⁻", "eV": {"ωB97M-V": 11.51, "PBE0-D3(BJ)": 11.38, "r²SCAN-D4": 11.45, "B2GP-PLYP-D3(BJ)": 11.43, "CCSD(T)": 11.5}, "agreement": "They agree on its sign, and span 0.13 eV (1% of ωB97M-V's).", "of_which_eV": {"zero-point": -0.12, "spin–orbit": 0.01}, "dissociation_energy_of_WCl5(OH)⁺_into_these_in_ωB97M-V_eV": 1.61}, {"dissociative ionisation": "e⁻ + WCl5(OH) → WCl5 + OH⁺ + 2 e⁻", "eV": {"ωB97M-V": 15.67, "PBE0-D3(BJ)": 15.79, "r²SCAN-D4": 16.11, "B2GP-PLYP-D3(BJ)": 15.95, "CCSD(T)": 15.81}, "agreement": "They agree on its sign, and span 0.44 eV (3% of ωB97M-V's).", "of_which_eV": {"zero-point": -0.18, "spin–orbit": -0.11}, "dissociation_energy_of_WCl5(OH)⁺_into_these_in_ωB97M-V_eV": 5.77}, {"dissociative attachment": "e⁻ + WCl5(OH) → WCl5⁻ + OH", "eV": {"ωB97M-V": -0.88, "PBE0-D3(BJ)": -0.47, "r²SCAN-D4": -0.01, "B2GP-PLYP-D3(BJ)": -0.25, "CCSD(T)": -0.57}, "agreement": "They leave its sign open, as one is within 0.05 eV of zero, and span 0.87 eV (99% of ωB97M-V's).", "of_which_eV": {"zero-point": -0.16, "spin–orbit": -0.04}, "dissociation_energy_of_WCl5(OH)⁻_into_these_in_ωB97M-V_eV": 3.31}, {"dissociative attachment": "e⁻ + WCl5(OH) → WCl5 + OH⁻", "eV": {"ωB97M-V": 0.99, "PBE0-D3(BJ)": 1.25, "r²SCAN-D4": 1.5, "B2GP-PLYP-D3(BJ)": 1.28, "CCSD(T)": 1.1}, "agreement": "They agree on its sign, and span 0.51 eV (52% of ωB97M-V's).", "of_which_eV": {"zero-point": -0.14, "spin–orbit": -0.11}, "dissociation_energy_of_WCl5(OH)⁻_into_these_in_ωB97M-V_eV": 5.18}, {"ion pair": "e⁻ + WCl5(OH) → WCl5⁺ + OH⁻ + e⁻", "eV": {"ωB97M-V": 9.81, "PBE0-D3(BJ)": 9.8, "r²SCAN-D4": 9.83, "B2GP-PLYP-D3(BJ)": 9.69, "CCSD(T)": 9.72}, "agreement": "They agree on its sign, and span 0.14 eV (1% of ωB97M-V's).", "of_which_eV": {"zero-point": -0.12, "spin–orbit": 0.01}}]}], "notes": ["In ωB97M-V the lowest dissociative ionisation here is e⁻ + WCl5(OH) → WCl4(OH)⁺ + Cl + 2 e⁻, at 10.44 eV. It's the lowest in the other methods too.", "In ωB97M-V the lowest dissociative attachment here is e⁻ + WCl5(OH) → WCl4(OH) + Cl⁻, at -1.70 eV. It's the lowest in the other methods too."]}, "structures": [{"species": "WCl5(OH)", "spin": "singlet", "in_ωB97X-D3(BJ)": {"parts": [{"part": "W", "count": 1, "Hirshfeld_charge_e": 0.63}, {"part": "Cl", "count": 3, "distances_Å": {"W–Cl": 2.288}, "Hirshfeld_charge_e": -0.12}, {"part": "Cl", "count": 1, "distances_Å": {"W–Cl": 2.267}, "Hirshfeld_charge_e": -0.09}, {"part": "Cl", "count": 1, "distances_Å": {"W–Cl": 2.327}, "Hirshfeld_charge_e": -0.17}, {"part": "OH", "count": 1, "distances_Å": {"W–O": 1.842}, "Hirshfeld_charge_e": -0.03}], "angles_degrees": {"Cl–W–Cl": [86, 88, 92, 97, 175, 177], "Cl–W–O": [83, 92, 94, 169]}, "zero_point_energy_eV": 0.556, "harmonic_wavenumbers_cm⁻¹": "82 88 91 151 162 175 204 227 258 337 354 375 387 424 425 584 769 3874", "atoms_Å": "W 0.000 0.000 0.000; Cl 1.469 -1.581 -0.760; Cl -1.403 -1.679 0.595; Cl 1.195 0.066 1.938; Cl 1.382 1.728 -0.719; Cl -1.466 1.478 0.949; O -0.758 0.204 -1.666; H -0.551 0.803 -2.390"}}, {"species": "WCl5(OH)⁺", "spin": "doublet", "⟨S²⟩_in_ωB97M-V": 0.76, "starts_relaxed": {"by the learned potential": 20, "by DFT": 6}, "in_ωB97X-D3(BJ)": {"parts": [{"part": "W", "count": 1, "Hirshfeld_charge_e": 0.66, "Hirshfeld_spin": 0.01}, {"part": "Cl", "count": 2, "distances_Å": {"W–Cl": 2.442}, "Hirshfeld_charge_e": 0.07, "Hirshfeld_spin": 0.5}, {"part": "Cl", "count": 1, "distances_Å": {"W–Cl": 2.232}, "Hirshfeld_charge_e": 0.0, "Hirshfeld_spin": 0.0}, {"part": "Cl", "count": 2, "distances_Å": {"W–Cl": 2.194}, "Hirshfeld_charge_e": 0.08, "Hirshfeld_spin": 0.0}, {"part": "OH", "count": 1, "distances_Å": {"W–O": 1.81}, "Hirshfeld_charge_e": 0.05, "Hirshfeld_spin": 0.0}], "angles_degrees": {"Cl–W–Cl": [63, 85, 93, 94, 96, 107, 157, 158], "Cl–W–O": [84, 85, 94, 95, 167]}, "zero_point_energy_eV": 0.563, "harmonic_wavenumbers_cm⁻¹": "46 113 117 144 167 176 230 232 246 249 354 425 429 463 476 564 822 3819", "atoms_Å": "W 0.000 0.000 0.000; Cl 1.110 -1.986 -0.888; Cl -1.128 -2.150 0.308; Cl 1.058 -0.513 1.898; Cl 1.564 1.410 -0.618; Cl -1.551 1.155 1.037; O -0.845 0.017 -1.601; H -1.197 -0.438 -2.378"}}, {"species": "WCl5(OH)⁻", "spin": "doublet", "⟨S²⟩_in_ωB97M-V": 0.75, "starts_relaxed": {"by the learned potential": 20, "by DFT": 6}, "in_ωB97X-D3(BJ)": {"parts": [{"part": "W", "count": 1, "Hirshfeld_charge_e": 0.48, "Hirshfeld_spin": 0.78}, {"part": "Cl", "count": 1, "distances_Å": {"W–Cl": 2.417}, "Hirshfeld_charge_e": -0.33, "Hirshfeld_spin": 0.05}, {"part": "Cl", "count": 2, "distances_Å": {"W–Cl": 2.36}, "Hirshfeld_charge_e": -0.29, "Hirshfeld_spin": 0.06}, {"part": "Cl", "count": 1, "distances_Å": {"W–Cl": 2.32}, "Hirshfeld_charge_e": -0.22, "Hirshfeld_spin": 0.0}, {"part": "Cl", "count": 1, "distances_Å": {"W–Cl": 2.318}, "Hirshfeld_charge_e": -0.24, "Hirshfeld_spin": 0.06}, {"part": "OH", "count": 1, "distances_Å": {"W–O": 1.86}, "Hirshfeld_charge_e": -0.11, "Hirshfeld_spin": -0.01}], "angles_degrees": {"Cl–W–Cl": [86, 88, 89, 91, 97, 175, 176], "Cl–W–O": [82, 92, 94, 168]}, "zero_point_energy_eV": 0.536, "harmonic_wavenumbers_cm⁻¹": "86 99 110 140 150 162 166 198 228 309 314 328 346 379 392 640 725 3875", "atoms_Å": "W 0.000 0.000 0.000; Cl 1.518 -1.549 -1.067; Cl -1.442 -1.767 0.606; Cl 1.183 -0.417 1.952; Cl 1.483 1.791 -0.406; Cl -1.523 1.502 0.893; O -0.706 0.092 -1.718; H -0.313 -0.434 -2.422"}}], "notes_on_the_results": {"doubts": ["CCSD(T) is unsure, since its triples move it by 0.84 eV for e⁻ + WCl5(OH) → WCl4(OH)⁻ + Cl (and over 0.6 eV for 2 more thresholds).", "In r²SCAN-D4, WCl5(OH)⁺ at the neutral's structure slid away from the electronic state that it started in."]}, "run_times": ["ωB97X-D3(BJ) relaxations of a neutral species, with its vibrations, and its single points in four functionals and with spin–orbit coupling, and its ions at that structure, its Hartree–Fock orbitals and its dipole in small fields, in PySCF, 3 runs (6 to 8 atoms): 1,244 to 1,925 s each on 8 vCPUs (AMD EPYC).", "CCSD(T) in a quadruple-zeta basis, in PySCF, 18 runs (6 to 8 atoms): 465 to 14,217 s each on 32 vCPUs (AMD EPYC, Intel Xeon).", "search over the ions' shapes, conformers and spins, with the learned potential OrbMol-v2, 3 runs (6 to 8 atoms): 30 to 45 s each on 4 vCPUs (AMD EPYC).", "ωB97X-D3(BJ) relaxations of a cation, with its vibrations, and its single points in four functionals and with spin–orbit coupling, in PySCF, 3 runs (6 to 8 atoms): 1,019 to 2,811 s each on 8 vCPUs (AMD EPYC).", "ωB97X-D3(BJ) relaxations of an anion, with its vibrations, and its single points in four functionals and with spin–orbit coupling, in PySCF, 3 runs (6 to 8 atoms): 2,557 to 3,230 s each on 8 vCPUs (AMD EPYC, Intel Xeon).", "ωB97X-D3(BJ) relaxations of a neutral species, with its vibrations, and its single points in four functionals and with spin–orbit coupling, and its ions at that structure, its Hartree–Fock orbitals and its dipole in small fields, in PySCF, 2 runs (1 to 2 atoms): 20 to 21 s each on 4 vCPUs (AMD EPYC).", "CCSD(T) in a quadruple-zeta basis, in PySCF, 6 runs (1 to 2 atoms): 6 to 10 s each on 4 vCPUs (AMD EPYC).", "ωB97X-D3(BJ) relaxations of a cation, with its vibrations, and its single points in four functionals and with spin–orbit coupling, in PySCF, 2 runs (1 to 2 atoms): 14 to 16 s each on 4 vCPUs (AMD EPYC).", "ωB97X-D3(BJ) relaxations of an anion, with its vibrations, and its single points in four functionals and with spin–orbit coupling, in PySCF, 2 runs (1 to 2 atoms): 13 to 16 s each on 4 vCPUs (AMD EPYC)."]}